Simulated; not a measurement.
{"formula": "CH3EuO7S", "space_group": "P4_3", "property": "effective masses", "method": {"name": "r²SCAN+rVV10 without spin–orbit coupling or phonons, as the bare bands' conductivity masses, averaged over each edge's carriers at 300 K", "program": "The DFT code and BoltzTraP2 26.3.1"}, "notes": ["A carrier's mass is the harmonic mean over directions.", "The distance to the next band is the least at one k-point, among the states within 0.1 eV of the edge.", "A density-of-states mass is that of one band with both spins which would hold as many carriers.", "Spin–orbit coupling on its heavy atoms can change the masses markedly.", "The moments are held in their order, which a real crystal may have lost at 300 K. Another order, even of nearly the same energy, can halve or double a heavy mass.", "Values are capped at 50 mₑ. A heavier mass is only rough, and the interpolation's noise can make it far too light.", "The remaining notes are on the crystal's structure and ground state.", "r²SCAN puts Eu's filled 4f levels too high, which narrows the gap of a compound of divalent Eu or closes it, and its volume can be 5% too small. It also binds trivalent Eu too weakly, by about 0.6 eV for each Eu atom beyond its usual error, in our test against measurement.", "Beside the open 4f shell of trivalent Ce, Eu or Yb, the gap in r²SCAN+rVV10 usually opens at the 4f levels, and was 4 to 8 times too narrow in our tests on five oxides.", "r²SCAN+rVV10 can choose the wrong magnetic order, or give one to a crystal that really has none."], "caution": "Some of these results are doubtful; see the notes after them.", "structure": {"cell": {"a": 6.905, "c": 11.47}, "sites": [["Eu", "4a", 0.1214, 0.3785, 0], ["H", "4a", 0.0463, 0.8725, 0.9568], ["H", "4a", 0.179, 0.6074, 0.7776], ["H", "4a", 0.3881, 0.5523, 0.8202], ["C", "4a", 0.1303, 0.8758, 0.0379], ["S", "4a", 0.2249, 0.386, 0.3114], ["O", "4a", 0.0371, 0.8221, 0.332], ["O", "4a", 0.096, 0.3852, 0.2095], ["O", "4a", 0.1101, 0.4222, 0.4172], ["O", "4a", 0.1741, 0.7183, 0.0865], ["O", "4a", 0.1986, 0.6799, 0.5769], ["O", "4a", 0.2572, 0.5832, 0.8466], ["O", "4a", 0.3746, 0.5404, 0.2982]], "relaxed_in": "r²SCAN+rVV10", "starting_structure": "a measured one from the Crystallography Open Database"}, "values": {"electron_mass_mₑ": "over 50", "electron_masses_by_direction_mₑ": {"in the ab plane": "over 50", "along c": "over 50"}, "electron_density_of_states_mass_mₑ": 18, "effective_density_of_conduction_states_at_300_K_per_cm3": 1.9e+21, "conduction_bottom_at": "M", "distance_to_the_next_conduction_band_of_its_spin_eV": 0.0, "distance_to_the_conduction_bottom_of_the_other_spin_eV": 3.92, "hole_mass_mₑ": 33, "hole_masses_by_direction_mₑ": {"in the ab plane": 42, "along c": 24}, "hole_density_of_states_mass_mₑ": 16, "effective_density_of_valence_states_at_300_K_per_cm3": 1.7e+21, "valence_top_at": "X", "distance_to_the_next_valence_band_of_its_spin_eV": 0.0, "distance_to_the_valence_top_of_the_other_spin_eV": 0.15}, "ground_state": {"method": "r²SCAN+rVV10", "program": "dft", "energy_above_hull_meV_per_atom": 43, "magnetic_order": "ferromagnetic"}, "notes_on_the_results": {"notes": ["The conduction band comes within 0.02 eV of its bottom at X too.", "Electrons, whose edge lies at M: 60 mₑ in the ab plane and 72 along c, with a harmonic mean of 63. Their band comes within 0.02 eV of that edge at X, where the gap counts as direct. Their density-of-states mass, that of one band with both spins which would hold as many carriers as all their valleys do, is 17.7 mₑ. At the edge's own wavevector, the next band of its spin lies 0.03 eV higher. Among the states within 0.1 eV of the edge, that vertical distance falls to zero. The other spin's edge lies about 3.92 eV higher.", "The gap of these bands, 0.44 eV, is well under HSE06's, 2.83, so their edges may be other states than the real ones, or have other shapes.", "The remaining notes are on the crystal's structure and ground state.", "Its Eu has a moment of about 6 μB, which marks it as trivalent, or nearly so. The real trivalent ion has no moment in its ground state, since its orbital moment, which is left out here, cancels its spin. r²SCAN+rVV10 also puts its one empty majority-spin 4f level at or just above the Fermi level, which closes any real gap or makes it far too narrow."], "on_the_method": {"known_error": "We have no test on magnets or on bands as narrow as its electrons' and holes', whose masses depend strongly on the functional, and whose real carriers often hop as small polarons."}}, "run_times": {"this_property": ["r²SCAN+rVV10 single point with band energies, 8 runs (52 atoms, 96 k-points, spin-polarised): from 57 s (bands at 1 k-point) to 5.2 min (bands at 160 k-points) on 16 vCPUs (AMD EPYC), summing to 24 min.", "BoltzTraP2, band interpolation and Boltzmann transport (52 atoms, 28 bands, 130 irreducible k-points): 6 s on 4 vCPUs (AMD EPYC).", "Together these used 6.4 vCPU-hours."]}}